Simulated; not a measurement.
{"formula": "K2ZnSiSe4", "space_group": "Fddd", "property": "effective masses", "method": {"name": "r²SCAN+rVV10 without spin–orbit coupling or phonons, as the bare bands' conductivity masses, averaged over each edge's carriers at 300 K", "program": "The DFT code and BoltzTraP2 26.3.1", "known_error": "In our tests against HSE06 with spin–orbit coupling, r²SCAN's mean masses were 8% off for the electrons of 12 semiconductors and 13% off for the holes of nine, which were mostly too light."}, "notes": ["A carrier's mass is the harmonic mean over directions.", "The distance to the next band is the least at one k-point, among the states within 0.1 eV of the edge.", "Coordinates of k are in the reciprocal axes of the conventional cell.", "The remaining notes are on the crystal's structure and ground state.", "The gap in r²SCAN+rVV10 is typically 20 to 30% too narrow, by our tests."], "values": {"electron_mass_mₑ": 0.65, "electron_masses_by_direction_mₑ": {"along a": 0.45, "along b": 0.82, "along c": 0.89}, "electron_density_of_states_mass_mₑ": 1.1, "effective_density_of_conduction_states_at_300_K_per_cm3": 2.8e+19, "conduction_bottom_at": "near k = (0.28, 1, 1)", "distance_to_the_next_conduction_band_eV": 0.06, "hole_mass_mₑ": 1.4, "hole_masses_by_direction_mₑ": {"along a": 1.1, "along b": 1.1, "along c": 3.5}, "hole_density_of_states_mass_mₑ": 1.5, "effective_density_of_valence_states_at_300_K_per_cm3": 4.8e+19, "valence_top_at": "Γ", "distance_to_the_next_valence_band_eV": 0.0}, "structure": {"origin_choice": 2, "cell": {"a": 6.023, "b": 13.305, "c": 22.463}, "sites": [["K", "16g", 0.125, 0.125, 0.4412], ["Zn", "8a", 0.125, 0.125, 0.125], ["Si", "8b", 0.125, 0.125, 0.625], ["Se", "32h", 0.1002, 0.278, 0.933]], "relaxed_in": "r²SCAN+rVV10", "starting_structure": "a calculated one from the Alexandria database"}, "ground_state": {"method": "r²SCAN+rVV10", "program": "dft", "energy_above_hull_meV_per_atom": 6, "magnetic_order": "none"}, "run_times": {"this_property": ["r²SCAN+rVV10 single point with band energies, 5 runs (16 atoms, 20 k-points): from 6 s (bands at 37 k-points) to 55 s (bands at 320 k-points) on 16 vCPUs, summing to 2.5 min.", "r²SCAN+rVV10 single point with band energies (16 atoms, 20 k-points, bands at 1 k-point): 20 s on 4 vCPUs (Intel Xeon).", "BoltzTraP2, band interpolation and Boltzmann transport (16 atoms, 7 bands, 457 irreducible k-points): 10 s on 4 vCPUs (AMD EPYC).", "Together these used 41 vCPU-minutes."]}}